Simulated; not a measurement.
{"formula": "Tl3La2US6", "space_group": "C2/m", "property": "refractive index and optical absorption", "method": {"name": "r²SCAN+rVV10 by independent particles, moved to HSE06's gap, without excitons, local fields, phonons or spin–orbit coupling", "program": "dft", "known_error": "We have no test on magnets, and in our tests on 54 other crystals with direct gaps over 1.2 eV, it missed the refractive index measured below the gap by 3% on average."}, "notes": ["Spin–orbit coupling, which is left out, splits a partly filled f shell, and may change the gap and this spectrum markedly.", "The onsets share the error of HSE06's gap. We have no test on such magnets, and in our tests on four magnetic dioxides of actinides HSE06 missed the measured gap by 0.3 eV on average.", "The remaining notes are on the crystal's structure and ground state.", "A partly filled 5f shell has several states in r²SCAN, and a calculation can end in one that is up to 0.1 eV per atom above the lowest, with another gap and another ranking of the magnetic orders.", "The ground state's moments on uranium are the spins alone, without the orbital moments that spin–orbit coupling brings. The real moments on uranium, and their order, may be quite different, or they may vanish.", "r²SCAN puts the filled 5f levels of uranium too high and the empty ones too low, so the real gap may be much wider than r²SCAN's.", "With spin–orbit coupling a gap in r²SCAN+rVV10 is usually too narrow, so it needn't be nearer the real one than the gap without.", "r²SCAN+rVV10 can choose the wrong magnetic order, or give one to a crystal that really has none."], "caution": "The crystal's structure or ground state is in some doubt; see the notes after the results.", "values": {"refractive_index_at_long_wavelengths": 2.69, "electronic_permittivity": 7.22, "refractive_index_at_589_nm": 2.38, "refractive_index_at_589_nm_by_polarisation": {"at 35° from b": 2.01, "at 35° from a": 2.44, "nearly perpendicular to the ab plane": 2.7}, "birefringence_at_long_wavelengths": 0.156, "birefringence_at_589_nm": 0.693, "abbe_number": null, "onset_of_direct_absorption_at_1_per_μm_eV": 1.54, "onset_above_band_gap_eV": 0.07, "onset_of_direct_absorption_at_10_per_μm_eV": 1.62, "direct_absorption_at_589_nm_per_μm": 12, "efficiency_of_an_ideal_solar_cell_0.5_μm_thick_by_direct_absorption_percent": 29.4}, "structure": {"cell": {"a": 7.29, "b": 12.625, "c": 7.765, "beta": 108.19}, "sites": [["Tl", "2a", 0, 0, 0], ["Tl", "4g", 0, 0.3327, 0], ["La", "4h", 0, 0.1667, 0.5], ["U", "2d", 0, 0.5, 0.5], ["S", "4i", 0.2447, 0, 0.708], ["S", "8j", 0.2312, 0.3376, 0.7058]], "relaxed_in": "r²SCAN+rVV10", "starting_structure": "a calculated one from the Alexandria database"}, "ground_state": {"method": "r²SCAN+rVV10", "program": "dft", "energy_above_hull_meV_per_atom": 58, "magnetic_order": "antiferromagnetic", "kind_of_order_is_decided_in_this_method": false}, "notes_on_the_results": {"notes": ["Every transition is moved up by 0.73 eV, which makes the least direct gap 1.54 eV, as in HSE06. The band gap in HSE06 is 1.47 eV, and without phonons nothing is absorbed between the two.", "The transition across r²SCAN+rVV10's least direct gap is weak: its Kane energy 2|p|²/m is 0.06 eV, as a mean over polarisations. The first transition at that point whose mean Kane energy is 1 eV or more lies 2.89 eV higher. But absorption is strong just above that gap, so the transition across the least direct gap doesn't describe the edge.", "Some polarisation reaches 1 per μm at 1.54 eV, and at 1.63 eV all of them do, a spread of 0.09 eV. The first polarisation lies at 24° from a and the last perpendicular to the ab plane, 87° apart.", "Up to 9 eV, the mean ε₂, smoothed by 0.1 eV, has peaks of 4.5 at 1.8 eV and 12 at 5.2 eV.", "Light of 589 nm lies above the direct gap, so the index there is the real part of a complex one, which we haven't tested and which can change fast with the wavelength. The mean index doesn't rise from 656 nm to 486, where it is 2.66 and 2.56, so it has no Abbe number.", "Sunlight (AM1.5G) offers 30.0 mA/cm² above the band gap of 1.47 eV, of which a film 500 nm thick on a mirror, with no reflection at its front, absorbs 27.3 by direct transitions. With only the radiative loss of a perfect absorber with that gap, a film's efficiency would be 29.4%.", "In a magnet one shift for all transitions is crude, and those within an ion's own shell, which colour many such crystals, are missing. Its magnetic order, with its orbitals, has less symmetry than the given structure, and so adds to any difference between polarisations. Domains, or warmth, would average that part out. With Tl and uranium, spin–orbit coupling could lower the edge by anything from almost nothing to about 1.2 eV, and no value from this spectrum is corrected for that. If p, d or f levels of Tl and uranium form a band edge, spin–orbit coupling mixes them, which can brighten a weak or forbidden transition, though not one that parity forbids, and can shrink the spread between polarisations. r²SCAN+rVV10 misplaces the f levels of La and uranium, so the transitions from or to them are unreliable.", "The remaining notes are on the crystal's structure and ground state.", "The magnetic order is undecided, since the lowest states are too close to rank with confidence.", "The gap depends on the order: in r²SCAN+rVV10 and on the same k-points, another state, with a net moment of 3.0 μB per formula unit, has a gap that is 0.10 eV narrower."]}, "run_times": {"this_property": ["HSE06 single point with band energies, 2 runs (24 atoms, 12 k-points, bands at 9 k-points, spin-polarised): 27 to 56 min each on 32 vCPUs (Intel Xeon).", "PBEsol+U single point, with its SCF unconverged (24 atoms, 4 k-points, spin-polarised): 11 min on 4 vCPUs (Intel Xeon).", "PBEsol+U single point, 2 runs (24 atoms, 4 k-points, spin-polarised): 36 s to 12 min each on 4 vCPUs (Intel Xeon).", "PBEsol+U search for the lowest filling of the orbitals (24 atoms, 4 k-points, spin-polarised, light settings): 10 min on 4 vCPUs (Intel Xeon).", "r²SCAN+rVV10 single point with independent-particle optics, with its SCF unconverged (24 atoms, 72 k-points, 192 empty bands, spin-polarised): 22 min on 16 vCPUs (Intel Xeon).", "r²SCAN+rVV10 single point with independent-particle optics, 2 runs (24 atoms, 72 k-points, spin-polarised): 27 min (1 k-point for the optics, 109 empty bands) and 74 min (192 empty bands, k·p interpolation between the k-points) on 32 vCPUs (Intel Xeon).", "Together these used 106 vCPU-hours."]}}